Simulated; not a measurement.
{"formula": "TlS", "space_group": "I4/mcm", "property": "band gap under pressure", "method": {"name": "r²SCAN+rVV10, from cells of slightly less and more volume with the shape and atoms relaxed, at 0 K", "program": "dft", "known_error": "In our tests of r²SCAN on nine mostly stiff crystals without moments, the gap's dE/d ln V was on average 1.0 eV from the measured one and its dE/dP 7 meV per GPa, though a soft crystal's error per GPa can be many times that."}, "notes": ["The slopes leave out spin–orbit coupling, which can change them.", "The remaining notes are on the crystal's structure and ground state.", "Without spin–orbit coupling, a narrow gap in r²SCAN+rVV10 of a compound of Sb, Te, Hg or Tl can be too wide as well as too narrow."], "values": {"gap_slope_with_pressure_meV_per_GPa": -163, "gap_slope_with_log_volume_eV": 5.36, "least_direct_gap_slope_with_log_volume_eV": 2.79, "hydrostatic_bulk_modulus_GPa": 32.9}, "measured": ["Measured: bulk modulus 29 GPa (TlSe type (TlS I), polycrystal, 298 K, high-pressure X-ray diffraction)."], "structure": {"cell": {"a": 7.761, "c": 6.855}, "sites": [["Tl", "4a", 0, 0, 0.25], ["Tl", "4b", 0, 0.5, 0.25], ["S", "8h", 0.1745, 0.6745, 0]], "relaxed_in": "r²SCAN+rVV10", "starting_structure": "a measured one from the Crystallography Open Database"}, "ground_state": {"method": "r²SCAN+rVV10", "program": "dft", "energy_above_hull_meV_per_atom": 0, "band_gap_eV": 0.6, "band_gap_with_spin_orbit_eV": 0.58, "magnetic_order": "none"}, "notes_on_the_results": {"notes": ["With 2% less and more volume (steps of 0.02 in ln V), and the shape and atoms relaxed, the pressure changes by +0.69 and −0.62 GPa, which is a bulk modulus of 32.9 GPa. Each 1% of volume changes a by 0.41% and c by 0.19%.", "The r²SCAN+rVV10 gap changes by −109 meV when squeezed and by +105 meV when stretched, so dE/d ln V is 5.36 eV and dE/dP is −163.1 meV per GPa.", "The least direct gap changes by −58 meV when squeezed and by +54 meV when stretched, so its dE/d ln V is 2.79 eV and its dE/dP is −85.0 meV per GPa."]}, "run_times": {"this_property": ["r²SCAN+rVV10 relaxation in a fixed cell, 5 runs (8 atoms, 192 k-points): from 5 s (1 step) to 11 s (3 steps) on 16 vCPUs (AMD EPYC), summing to 34 s.", "r²SCAN+rVV10 single point with band energies, 3 runs (8 atoms, 5×5×5 k-mesh, bands at 41 k-points): 10 s each on 4 vCPUs (AMD EPYC), summing to 30 s.", "Together these used 11 vCPU-minutes."]}}